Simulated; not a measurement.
{"formula": "Cs(NH3)OH", "space_group": "C2/m", "property": "orbital make-up of the electronic states", "method": {"name": "r²SCAN+rVV10, with Löwdin's projections of the states", "program": "our DFT code", "known_error": "In our tests on 61 crystals, our DFT code and VASP agreed within 0.05 eV on a centre and 1 point on a share nine times in ten, but another choice of orbitals often changes a share by 10 to 60% of itself, and typically moves a centre by 0.1 eV, or by 0.3 for an early metal's d and 0.7 for a metal's p."}, "notes": ["Our DFT code projects the states on free atoms' orbitals, made orthogonal by Löwdin's method, and our own script averages over energy, so counts and shares are approximate.", "A shell's centre is the mean energy of the middle 80% of its filled states, over all its element's atoms, and its marks are the means around their 10% and 90% points. Its count includes its share of the bonds, so a formally empty shell has one too.", "What a shell has below the lowest energy that is counted, as in the 2s bands of N, O and F, is left out, so its count can be short.", "Energies are from the valence-band top, and states are counted down to −12 eV, or −17 for Cs 5p. A shell may have gaps between its marks, so its centre is a mean and needn't be a level. Weight in a distant band can pull a mark far out, and the centre too.", "The shares of the highest filled and the lowest empty state are means over any states that are degenerate with them. Those within 0.3 eV can differ, since a flatter band nearby can outweigh that state.", "The empty d shell of Cs isn't projected on, so the other atoms' shares take in part of that weight.", "These states are calculated without spin–orbit coupling, which would split Cs 5p.", "The remaining notes are on the crystal's structure and ground state.", "The gap in r²SCAN+rVV10 is typically 20 to 30% too narrow, by our tests."], "caution": "Some of these results are doubtful; see the notes after them.", "values": {"filled_shells": {"Cs 5p": {"electrons_per_atom": 5.9, "centre_eV": -6.96, "lower_mark_eV": -7.5, "upper_mark_eV": -5.7}, "O 2p": {"electrons_per_atom": 5.2, "centre_eV": -1.13, "lower_mark_eV": -4.3, "upper_mark_eV": -0.1}, "N 2p": {"electrons_per_atom": 4.4, "centre_eV": -3.8, "lower_mark_eV": -6.6, "upper_mark_eV": -0.6}, "H 1s": {"electrons_per_atom": 0.4, "centre_eV": -5.62, "lower_mark_eV": -7.1, "upper_mark_eV": -3.5}}, "shares_within_0.3_eV_of_the_valence_band_top_percent": {"O 2p": 84, "N 2p": 11, "the rest": 4}, "shares_within_0.3_eV_of_the_conduction_band_bottom_percent": {"H 1s": 7, "O 2p": 2, "N 2p": 1, "the rest": 91}, "shares_of_the_highest_filled_state_percent": {"O 2p": 78, "N 2p": 18, "the rest": 4}, "shares_of_the_lowest_empty_state_percent": {"H 1s": 7, "O 2p": 1, "the rest": 92}}, "structure": {"cell": {"a": 9.539, "b": 5.29, "c": 8.316, "beta": 124.4}, "sites": [["Cs", "4i", 0.0746, 0, 0.3225], ["O", "4i", 0.2718, 0, 0.7579], ["N", "4i", 0.3351, 0, 0.1564], ["H", "4i", 0.3083, 0, 0.0179], ["H", "4i", 0.3921, 0, 0.813], ["H", "8j", 0.2179, 0.3416, 0.8274]], "relaxed_in": "r²SCAN+rVV10", "starting_structure": "a calculated one from the Alexandria database"}, "ground_state": {"method": "r²SCAN+rVV10", "program": "our DFT code", "energy_above_hull_meV_per_atom": 24, "magnetic_order": "none"}, "notes_on_the_results": {"notes": ["The highest energy at which Cs 5p holds most of the states is −6.59 eV, and the next band begins 0.35 eV above that.", "The rest of the states lies in shells that aren't named, such as most elements' outer s, or in no orbital, as between the atoms. At the conduction-band bottom it is so large that the named shells are a poor description. Most metals' empty p shells aren't projected on, so their neighbours' counts and shares take in part of that weight.", "The remaining notes are on the crystal's structure and ground state.", "The crystal lies 24 meV per atom above another structure of this formula, one from the Materials Project in space group P2_1/c."]}, "run_times": {"this_property": ["Our DFT code, r²SCAN+rVV10 single point with density of states (14 atoms, 6×6×6 k-mesh, 13×13×13 k-mesh for the density of states): 32 s on 16 vCPUs (Intel Xeon)."]}}